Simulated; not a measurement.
{"formula": "Hf2Ni7", "space_group": "C2/m", "property": "plasma frequency and Fermi velocity", "method": {"name": "r²SCAN", "program": "The DFT code and BoltzTraP2 26.3.1", "known_error": "In our tests on 28 metals, its plasma frequencies missed the measured ones by 13% in the median and were mostly too high, most of all in the magnets Fe and FeSn, at 1.7 and 2.6 times the measured."}, "notes": ["BoltzTraP2 interpolated the bands from 1370 irreducible k-points. The sums over the Fermi surface are at 300 K, without spin–orbit coupling. The plasma frequency is Drude's, unscreened. All electrons are taken to have one mean free path λ, which isn't calculated. Correlations that make electrons heavier are left out."], "structure": {"cell": {"a": 4.617, "b": 8.125, "c": 6.21, "beta": 106.15}, "sites": [["Hf", "4i", 0.393, 0, 0.7285], ["Ni", "2a", 0, 0, 0], ["Ni", "4e", 0.25, 0.25, 0], ["Ni", "8j", 0.1286, 0.165, 0.3444]], "relaxed_in": "r²SCAN", "starting_structure": "a calculated one from the Materials Project"}, "values": {"plasma_frequency_eV": 3.36, "rms_fermi_velocity_1e5_m_per_s": 2.63, "resistivity_times_mean_free_path_1e-16_ohm_m2": 12.6, "lowest_plasma_frequency_eV": 3.3, "highest_plasma_frequency_eV": 3.48, "resistivity_times_mean_free_path_along_best_axis_1e-16_ohm_m2": 11.7, "resistivity_times_mean_free_path_along_worst_axis_1e-16_ohm_m2": 13.3}, "ground_state": {"method": "r²SCAN", "program": "dft", "energy_above_hull_meV_per_atom": 16, "magnetic_order": "none"}, "notes_on_the_results": {"notes": ["The plasma frequency is 3.48 eV at 11° from c, 3.31 at 11° from the normal to the bc plane and 3.30 along b, with a root mean square of 3.36. On their own k-mesh, these sums have 0.78 states per eV and atom at the Fermi level.", "The resistivity times λ is 11.7 × 10⁻¹⁶ Ω m² at 2° from [10−1], 12.9 at 19° from [101] and 13.3 along b, with a harmonic mean of 12.6."]}, "run_times": {"this_property": ["r²SCAN single point with band energies, 6 runs (9 atoms, 486 k-points): from 13 s (bands at 196 k-points) to 24 s (bands at 685 k-points) on 16 vCPUs (AMD EPYC), summing to 1.7 min.", "BoltzTraP2, band interpolation and Boltzmann transport, 3 runs (9 atoms, 8 bands): from 6 s (196 irreducible k-points) to 11 s (1,370 irreducible k-points) on 4 vCPUs (AMD EPYC), summing to 23 s.", "Together these used 29 vCPU-minutes."]}}